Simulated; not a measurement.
{"formula": "La2Y3Ga4", "space_group": "P2_1/c", "property": "orbital make-up of the electronic states", "method": {"name": "r²SCAN, with Löwdin's projections of the states", "program": "our DFT code", "known_error": "In our tests on 61 crystals, our DFT code and VASP agreed within 0.05 eV on a centre and 1 point on a share nine times in ten, but another choice of orbitals often changes a share by 10 to 60% of itself, and typically moves a centre by 0.1 eV, or by 0.3 for an early metal's d and 0.7 for a metal's p."}, "notes": ["Our DFT code projects the states on free atoms' orbitals, made orthogonal by Löwdin's method, and our own script averages over energy, so counts and shares are approximate.", "A shell's centre is the mean energy of the middle 80% of its filled states, over all its element's atoms, and its marks are the means around their 10% and 90% points. Its count includes its share of the bonds, so a formally empty shell has one too.", "Energies are from the Fermi level, and states are counted down to −12 eV, or −17 for La 5d, Y 4d, Ga 4s and Ga 4p. A shell may have gaps between its marks, so its centre is a mean and needn't be a level. Weight in a distant band can pull a mark far out, and the centre too.", "Densities of states are of both spins, and are converged to about 5%, except beside narrow peaks and in dips. Those at the Fermi level are averaged over about 0.1 eV, so beside a steep edge they take in its tail.", "The rest of the states lies in shells that aren't named, such as most elements' outer s, or in no orbital, as between the atoms. Most metals' empty p shells aren't projected on, so their neighbours' counts and shares take in part of that weight.", "The d shells of La and Y are wide enough to take in part of the neighbours' states, so their weight in the filled states and at the Fermi level can be too high.", "The f shell of La is empty in the free atom, so its count is mixed in from other states, and its weight in the filled states and at the Fermi level depends much on the projection."], "values": {"filled_shells": {"La 5d": {"electrons_per_atom": 2.0, "centre_eV": -1.35, "lower_mark_eV": -5.3, "upper_mark_eV": -0.2}, "La 4f": {"electrons_per_atom": 0.1, "centre_eV": -0.78, "lower_mark_eV": -3.3, "upper_mark_eV": -0.1}, "Y 4d": {"electrons_per_atom": 1.9, "centre_eV": -1.42, "lower_mark_eV": -5.4, "upper_mark_eV": -0.2}, "Ga 4s": {"electrons_per_atom": 1.2, "centre_eV": -5.8, "lower_mark_eV": -7.1, "upper_mark_eV": -3.8}, "Ga 4p": {"electrons_per_atom": 2.4, "centre_eV": -1.21, "lower_mark_eV": -3.9, "upper_mark_eV": -0.2}}, "states_at_the_fermi_level_per_eV_per_atom": 0.68, "mean_states_per_eV_per_atom_in_ranges_from_the_fermi_level": {"−1.5 to 0 eV": 1.02, "−0.3 to 0 eV": 1.09, "0 to 0.3 eV": 0.38, "0 to 1.5 eV": 0.76}, "shares_at_the_fermi_level_percent": {"Ga 4p": 40, "Y 4d": 30, "La 5d": 22, "La 4f": 3, "Ga 4s": 1, "the rest": 5}, "states_at_the_fermi_level_per_eV_per_atom_of_its_element": {"La 5d": 0.68, "La 4f": 0.078, "Y 4d": 0.61, "Ga 4s": 0.014, "Ga 4p": 0.61}}, "structure": {"cell": {"a": 8.078, "b": 8.063, "c": 7.732, "beta": 106.88}, "sites": [["La", "4e", 0.3053, 0.1793, 0.4209], ["Y", "2a", 0, 0, 0], ["Y", "4e", 0.2563, 0.6763, 0.2499], ["Ga", "4e", 0.0021, 0.1153, 0.6212], ["Ga", "4e", 0.4207, 0.5314, 0.6268]], "relaxed_in": "r²SCAN", "starting_structure": "a calculated one from the Alexandria database"}, "ground_state": {"method": "r²SCAN", "program": "our DFT code", "energy_above_hull_meV_per_atom": 0, "magnetic_order": "none"}, "notes_on_the_results": {"notes": ["Within 1.5 eV of the Fermi level the density of states, per eV and atom and averaged over about 0.1 eV, is highest (1.41) at −0.55 eV. It stays above half of that from −1.13 to −0.03 eV. Within 1.5 eV of the Fermi level it is lowest (0.23) at +0.25 eV."]}, "run_times": {"this_property": ["Our DFT code, r²SCAN single point with density of states (18 atoms, 5×5×5 k-mesh, 648-point k-mesh for the density of states): 1.7 min on 16 vCPUs (AMD EPYC)."]}}